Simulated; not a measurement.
{"material": "TiN(001) on Al-ended V₂AlC(0001) (211 MAX structure)", "family": "metal films on conducting carbides and nitrides", "design": {"metal": "TiN(001)", "substrate": "V2AlC(0001):Al"}, "interface": "TiN(001) on Al-ended V₂AlC(0001) (211 MAX structure)", "metal_structure": "rock salt", "model": "A clean film on a clean face, at 0 K. It is strained to a common cell with at least six of its atoms to a layer, and never to a smaller one or a multiple of that, even where the two lattices match, so it usually meets the face at many different sites. The work of adhesion is the work to part them, or twice the metal's surface energy if that is less. The contact angle follows from it by the Young–Dupré equation.", "method": "r²SCAN+rVV10 with PAW at 450 eV, in the DFT code. The learned potential PET-MAD searched for the face's reconstruction and the film's placing, and DFT relaxed the lowest that it found, with the ceramic's lower half held and the film's outer layers rigid. There is no dipole correction. Each material's crystal and surface energy, and an insulator's band edges, were calculated once beforehand, and aren't among this design's timed runs.", "check_against_measurements": {"summary": "The work of adhesion was compared with published wetting, mostly read at second hand (Samsonov 1980, Xiao 1996, Nicholas 1998, Frage 2002, and others). Nearly all is of liquid drops, whose works were divided by 0.78, the median ratio of the liquids' measured tensions to the calculated surface energies. Only six pairs on these crystals were scored, too few for a verdict. Changes between Ag, Cu, Co and Ni on TiN were 0.89 J/m² off, against 1.68 for predicting none. The one change of substrate was 2.7 J/m² off, against a single doubtful angle for Co on ZrN, so the least change is supported only for a change of metal. On TiN and TiC, Ag, Cu, Co and Sn came out 0.5 to 1.2 J/m² too high. Pairs that reacted in the laboratory or were disputed were left out, though some are allowed here, such as Co on TiC. The angle was not scored, and the height is unchecked. Those six are all on the rock salt structure. Two that were found later, Cu on Mo₂C and Ag on Ti₂SnC, were missed by 0.1 and 0.2 J/m². The second was calculated to wet fully, so its value is just twice silver's surface energy. The other structures are unchecked, as are films of Sb, Bi and compounds.", "properties": {"work of adhesion": {"bar": "missed, with an error in a change of 1.30 J/m² where at most 0.45 was allowed, on 4 independent changes where 8 were needed", "least_change_taken_as_resolved": "1.5 J/m²"}}}, "warnings": ["This face's ending names its highest atoms, or an ionic crystal's highest cation, which needn't make up its whole outer plane.", "The film is perfectly ordered, and none of its elements is let gather at a face. Its contact angle is only formal."], "work_of_adhesion_J_per_m2": 1.51, "work_to_part_J_per_m2": 1.51, "work_to_part_before_sides_relax_J_per_m2": 1.97, "work_to_part_by_PET_MAD_J_per_m2": 0.82, "given_back_as_sides_relax_J_per_m2": {"film": 0.4, "ceramic": 0.05}, "contact_angle_degrees": 99, "metal_surface_energy_J_per_m2": 1.78, "ceramic_surface_energy_mean_of_both_faces_J_per_m2": 2.72, "first_layer_above_highest_ceramic_atom_angstrom": 2.38, "first_layer_to_nearest_ceramic_atom": {"N–Al": {"least_angstrom": 2.16, "mean_angstrom": 2.9, "film_atoms": 10, "film_atoms_near_the_least": 1, "near_means_within_angstrom": 0.35}, "N–V": {"least_angstrom": 4.88, "mean_angstrom": 4.98, "film_atoms": 10, "film_atoms_near_the_least": 10, "near_means_within_angstrom": 0.35}, "N–C": {"least_angstrom": 5.96, "mean_angstrom": 6.09, "film_atoms": 10, "film_atoms_near_the_least": 10, "near_means_within_angstrom": 0.35}, "Ti–Al": {"least_angstrom": 2.82, "mean_angstrom": 2.91, "film_atoms": 10, "film_atoms_near_the_least": 10, "near_means_within_angstrom": 0.35}, "Ti–V": {"least_angstrom": 4.78, "mean_angstrom": 4.95, "film_atoms": 10, "film_atoms_near_the_least": 10, "near_means_within_angstrom": 0.35}, "Ti–C": {"least_angstrom": 5.93, "mean_angstrom": 6.04, "film_atoms": 10, "film_atoms_near_the_least": 10, "near_means_within_angstrom": 0.35}}, "in_the_top_angstrom_of_a_cell_of_the_bare_face": "1 Al", "area_angstrom2": 86.2, "film_principal_strains": [0.0358, -0.0677], "angle_as_laid_between_film_shortest_in_plane_bond_and_face_shortest_repeat_degrees": 0.0, "k_mesh": [3, 3, 1], "crystals": ["V₂AlC is indexed in P63/mmc, with a = 2.880 Å, c = 13.098 Å, as DFT relaxed it. It started from the Materials Project's entry mp-1025497, which PET-MAD relaxed first."], "structure_relaxed_by_PET_MAD": {"cell_angstrom": [[8.64, 0.0, 0.0], [-2.88, 9.977, 0.0], [0.0, 0.0, 31.172]], "elements": ["Al", "Al", "Al", "Al", "Al", "Al", "Al", "Al", "Al", "Al", "Al", "Al", "V", "V", "V", "V", "V", "V", "V", "V", "V", "V", "V", "V", "C", "C", "C", "C", "C", "C", "C", "C", "C", "C", "C", "C", "V", "V", "V", "V", "V", "V", "V", "V", "V", "V", "V", "V", "Al", "Al", "Al", "Al", "Al", "Al", "Al", "Al", "Al", "Al", "Al", "Al", "V", "V", "V", "V", "V", "V", "V", "V", "V", "V", "V", "V", "C", "C", "C", "C", "C", "C", "C", "C", "C", "C", "C", "C", "V", "V", "V", "V", "V", "V", "V", "V", "V", "V", "V", "V", "Ti", "Ti", "Ti", "Ti", "Ti", "Ti", "Ti", "Ti", "Ti", "Ti", "N", "N", "N", "N", "N", "N", "N", "N", "N", "N", "Ti", "Ti", "Ti", "Ti", "Ti", "Ti", "Ti", "Ti", "Ti", "Ti", "N", "N", "N", "N", "N", "N", "N", "N", "N", "N", "Ti", "Ti", "Ti", "Ti", "Ti", "Ti", "Ti", "Ti", "Ti", "Ti", "N", "N", "N", "N", "N", "N", "N", "N", "N", "N", "Ti", "Ti", "Ti", "Ti", "Ti", "Ti", "Ti", "Ti", "Ti", "Ti", "N", "N", "N", "N", "N", "N", "N", "N", "N", "N"], "positions_angstrom": [[-1.466, 5.853, 16.927], [0.018, 3.307, 16.494], [1.403, 5.828, 16.429], [5.85, 8.343, 16.467], [1.477, 0.924, 16.418], [2.867, 3.372, 16.395], [4.347, 5.784, 16.406], [-0.08, 8.394, 16.506], [4.256, 0.842, 16.483], [5.749, 3.261, 16.506], [2.874, 8.254, 16.421], [7.23, 0.736, 16.442], [-0.026, 6.664, 14.322], [1.423, 4.154, 14.284], [2.882, 6.633, 14.283], [-1.446, 9.172, 14.281], [2.886, 1.674, 14.273], [4.337, 4.145, 14.277], [5.777, 6.652, 14.3], [1.438, 9.147, 14.3], [5.77, 1.653, 14.287], [7.196, 4.168, 14.309], [4.324, 9.129, 14.274], [-0.015, 1.67, 14.279], [-1.443, 7.495, 13.159], [-0.009, 4.997, 13.171], [1.428, 7.478, 13.181], [8.633, 0.005, 13.146], [1.434, 2.497, 13.149], [2.878, 4.98, 13.158], [4.325, 7.47, 13.163], [2.88, 0.005, 13.152], [4.326, 2.49, 13.147], [5.762, 4.99, 13.161], [5.759, -0.008, 13.16], [7.194, 2.505, 13.162], [-1.439, 5.821, 12.039], [-0.009, 3.332, 12.031], [1.43, 5.821, 12.04], [5.758, 8.308, 12.027], [1.437, 0.835, 12.02], [2.878, 3.327, 12.022], [4.322, 5.816, 12.032], [0.002, 8.309, 12.037], [4.323, 0.824, 12.027], [5.765, 3.326, 12.03], [2.874, 8.303, 12.036], [7.194, 0.83, 12.027], [0.0, 6.651, 9.853], [1.44, 4.157, 9.853], [2.88, 6.651, 9.853], [-1.44, 9.145, 9.853], [2.88, 1.663, 9.853], [4.32, 4.157, 9.853], [5.76, 6.651, 9.853], [1.44, 9.145, 9.853], [5.76, 1.663, 9.853], [7.2, 4.157, 9.853], [4.32, 9.145, 9.853], [0.0, 1.663, 9.853], [-1.442, 5.821, 7.694], [-0.002, 3.327, 7.694], [1.438, 5.821, 7.694], [5.758, 8.315, 7.694], [1.438, 0.833, 7.694], [2.878, 3.327, 7.694], [4.318, 5.821, 7.694], [-0.002, 8.315, 7.694], [4.318, 0.833, 7.694], [5.758, 3.327, 7.694], [2.878, 8.315, 7.694], [7.198, 0.833, 7.694], [-1.442, 7.484, 6.545], [-0.002, 4.99, 6.545], [1.438, 7.484, 6.545], [8.638, 0.002, 6.545], [1.438, 2.496, 6.545], [2.878, 4.99, 6.545], [4.318, 7.484, 6.545], [2.878, 0.002, 6.545], [4.318, 2.496, 6.545], [5.758, 4.99, 6.545], [5.758, 0.002, 6.545], [7.198, 2.496, 6.545], [-0.002, 6.653, 5.5], [1.438, 4.159, 5.5], [2.878, 6.653, 5.5], [-1.442, 9.148, 5.5], [2.878, 1.665, 5.5], [4.318, 4.159, 5.5], [5.758, 6.653, 5.5], [1.438, 9.148, 5.5], [5.758, 1.665, 5.5], [7.198, 4.159, 5.5], [4.318, 9.148, 5.5], [-0.002, 1.665, 5.5], [6.703, 11.82, 19.203], [7.011, 7.848, 19.192], [9.01, 9.838, 19.153], [11.044, 11.79, 19.123], [7.284, 3.801, 19.132], [9.329, 5.809, 19.275], [11.308, 7.804, 19.316], [4.685, 9.786, 19.212], [11.622, 3.825, 19.33], [4.968, 5.824, 19.279], [9.461, 3.826, 19.348], [6.844, 9.827, 19.337], [8.871, 11.81, 19.375], [5.113, 3.819, 19.343], [7.151, 5.825, 19.086], [9.185, 7.824, 19.327], [11.18, 9.81, 19.36], [4.558, 11.794, 19.32], [11.469, 5.815, 19.361], [4.83, 7.809, 19.345], [4.549, 11.812, 21.407], [4.855, 7.819, 21.43], [6.857, 9.81, 21.413], [8.879, 11.795, 21.43], [5.156, 3.818, 21.422], [7.148, 5.82, 21.382], [9.139, 7.823, 21.419], [11.171, 9.822, 21.425], [9.432, 3.822, 21.431], [11.464, 5.821, 21.449], [6.712, 11.806, 21.38], [7.003, 7.812, 21.368], [9.016, 9.81, 21.376], [11.038, 11.807, 21.376], [7.291, 3.83, 21.362], [9.301, 5.822, 21.394], [11.32, 7.82, 21.406], [4.696, 9.814, 21.378], [11.614, 3.821, 21.41], [4.994, 5.818, 21.395], [6.715, 11.807, 23.559], [7.003, 7.816, 23.559], [9.018, 9.812, 23.559], [11.034, 11.807, 23.559], [7.291, 3.826, 23.559], [9.306, 5.821, 23.559], [11.322, 7.816, 23.559], [4.699, 9.812, 23.559], [11.61, 3.826, 23.559], [4.987, 5.821, 23.559], [9.45, 3.826, 23.559], [6.859, 9.812, 23.559], [8.875, 11.807, 23.559], [5.131, 3.826, 23.559], [7.147, 5.821, 23.559], [9.162, 7.816, 23.559], [11.178, 9.812, 23.559], [4.555, 11.807, 23.559], [11.466, 5.821, 23.559], [4.843, 7.816, 23.559], [4.555, 11.807, 25.672], [4.843, 7.816, 25.672], [6.859, 9.812, 25.672], [8.875, 11.807, 25.672], [5.131, 3.826, 25.672], [7.147, 5.821, 25.672], [9.163, 7.816, 25.672], [11.178, 9.812, 25.672], [9.451, 3.826, 25.672], [11.466, 5.821, 25.672], [6.715, 11.807, 25.672], [7.003, 7.816, 25.672], [9.018, 9.812, 25.672], [11.034, 11.807, 25.672], [7.291, 3.826, 25.672], [9.306, 5.821, 25.672], [11.322, 7.816, 25.672], [4.699, 9.812, 25.672], [11.61, 3.826, 25.672], [4.987, 5.821, 25.672]]}, "structure_relaxed_by_DFT": {"cell_angstrom": [[8.64, 0.0, 0.0], [-2.88, 9.977, 0.0], [0.0, 0.0, 31.172]], "elements": ["Al", "Al", "Al", "Al", "Al", "Al", "Al", "Al", "Al", "Al", "Al", "Al", "V", "V", "V", "V", "V", "V", "V", "V", "V", "V", "V", "V", "C", "C", "C", "C", "C", "C", "C", "C", "C", "C", "C", "C", "V", "V", "V", "V", "V", "V", "V", "V", "V", "V", "V", "V", "Al", "Al", "Al", "Al", "Al", "Al", "Al", "Al", "Al", "Al", "Al", "Al", "V", "V", "V", "V", "V", "V", "V", "V", "V", "V", "V", "V", "C", "C", "C", "C", "C", "C", "C", "C", "C", "C", "C", "C", "V", "V", "V", "V", "V", "V", "V", "V", "V", "V", "V", "V", "Ti", "Ti", "Ti", "Ti", "Ti", "Ti", "Ti", "Ti", "Ti", "Ti", "N", "N", "N", "N", "N", "N", "N", "N", "N", "N", "Ti", "Ti", "Ti", "Ti", "Ti", "Ti", "Ti", "Ti", "Ti", "Ti", "N", "N", "N", "N", "N", "N", "N", "N", "N", "N", "Ti", "Ti", "Ti", "Ti", "Ti", "Ti", "Ti", "Ti", "Ti", "Ti", "N", "N", "N", "N", "N", "N", "N", "N", "N", "N", "Ti", "Ti", "Ti", "Ti", "Ti", "Ti", "Ti", "Ti", "Ti", "Ti", "N", "N", "N", "N", "N", "N", "N", "N", "N", "N"], "positions_angstrom": [[-1.444, 5.883, 16.723], [0.055, 3.321, 16.414], [1.441, 5.812, 16.379], [5.82, 8.344, 16.406], [1.464, 0.881, 16.391], [2.869, 3.307, 16.362], [4.325, 5.748, 16.366], [-0.078, 8.39, 16.458], [4.257, 0.839, 16.419], [5.744, 3.27, 16.44], [2.9, 8.255, 16.341], [7.262, 0.76, 16.353], [-0.024, 6.665, 14.302], [1.429, 4.142, 14.256], [2.882, 6.618, 14.25], [-1.453, 9.178, 14.253], [2.885, 1.666, 14.241], [4.34, 4.139, 14.251], [5.77, 6.658, 14.273], [1.442, 9.139, 14.265], [5.77, 1.644, 14.254], [7.193, 4.183, 14.286], [4.326, 9.118, 14.228], [-0.015, 1.665, 14.237], [-1.441, 7.496, 13.152], [-0.006, 4.998, 13.159], [1.433, 7.472, 13.154], [8.633, 0.004, 13.117], [1.436, 2.492, 13.125], [2.881, 4.969, 13.132], [4.322, 7.461, 13.129], [2.883, -0.001, 13.132], [4.331, 2.484, 13.126], [5.764, 4.994, 13.144], [5.761, -0.015, 13.131], [7.194, 2.509, 13.145], [-1.438, 5.827, 12.017], [-0.008, 3.336, 12.009], [1.431, 5.817, 12.017], [5.763, 8.31, 12.002], [1.441, 0.833, 11.996], [2.883, 3.321, 12.0], [4.325, 5.81, 12.008], [-0.001, 8.31, 12.015], [4.324, 0.824, 12.003], [5.766, 3.33, 12.008], [2.875, 8.3, 12.009], [7.195, 0.836, 12.0], [0.0, 6.651, 9.853], [1.44, 4.157, 9.853], [2.88, 6.651, 9.853], [-1.44, 9.145, 9.853], [2.88, 1.663, 9.853], [4.32, 4.157, 9.853], [5.76, 6.651, 9.853], [1.44, 9.145, 9.853], [5.76, 1.663, 9.853], [7.2, 4.157, 9.853], [4.32, 9.145, 9.853], [0.0, 1.663, 9.853], [-1.442, 5.821, 7.694], [-0.002, 3.327, 7.694], [1.438, 5.821, 7.694], [5.758, 8.315, 7.694], [1.438, 0.833, 7.694], [2.878, 3.327, 7.694], [4.318, 5.821, 7.694], [-0.002, 8.315, 7.694], [4.318, 0.833, 7.694], [5.758, 3.327, 7.694], [2.878, 8.315, 7.694], [7.198, 0.833, 7.694], [-1.442, 7.484, 6.545], [-0.002, 4.99, 6.545], [1.438, 7.484, 6.545], [8.638, 0.002, 6.545], [1.438, 2.496, 6.545], [2.878, 4.99, 6.545], [4.318, 7.484, 6.545], [2.878, 0.002, 6.545], [4.318, 2.496, 6.545], [5.758, 4.99, 6.545], [5.758, 0.002, 6.545], [7.198, 2.496, 6.545], [-0.002, 6.653, 5.5], [1.438, 4.159, 5.5], [2.878, 6.653, 5.5], [-1.442, 9.148, 5.5], [2.878, 1.665, 5.5], [4.318, 4.159, 5.5], [5.758, 6.653, 5.5], [1.438, 9.148, 5.5], [5.758, 1.665, 5.5], [7.198, 4.159, 5.5], [4.318, 9.148, 5.5], [-0.002, 1.665, 5.5], [6.73, 11.825, 19.065], [7.01, 7.85, 19.089], [9.024, 9.84, 19.048], [11.021, 11.808, 19.054], [7.298, 3.814, 19.05], [9.361, 5.825, 19.136], [11.304, 7.827, 19.139], [4.698, 9.799, 19.075], [11.62, 3.838, 19.128], [4.941, 5.835, 19.131], [9.468, 3.843, 19.149], [6.858, 9.824, 19.142], [8.862, 11.822, 19.184], [5.109, 3.84, 19.14], [7.152, 5.836, 18.884], [9.182, 7.828, 19.135], [11.186, 9.813, 19.152], [4.566, 11.807, 19.126], [11.471, 5.837, 19.175], [4.847, 7.816, 19.15], [4.557, 11.811, 21.207], [4.858, 7.828, 21.24], [6.86, 9.825, 21.215], [8.882, 11.817, 21.231], [5.157, 3.832, 21.218], [7.149, 5.831, 21.192], [9.149, 7.83, 21.233], [11.184, 9.822, 21.234], [9.438, 3.83, 21.23], [11.472, 5.829, 21.257], [6.719, 11.816, 21.216], [7.005, 7.824, 21.215], [9.021, 9.824, 21.218], [11.038, 11.817, 21.209], [7.296, 3.834, 21.201], [9.311, 5.828, 21.224], [11.327, 7.829, 21.231], [4.703, 9.824, 21.214], [11.614, 3.832, 21.231], [4.99, 5.828, 21.224], [6.719, 11.816, 23.379], [7.007, 7.825, 23.379], [9.022, 9.82, 23.379], [11.038, 11.816, 23.379], [7.295, 3.834, 23.379], [9.31, 5.83, 23.379], [11.326, 7.825, 23.379], [4.703, 9.82, 23.379], [11.614, 3.834, 23.379], [4.991, 5.83, 23.379], [9.454, 3.834, 23.38], [6.863, 9.82, 23.38], [8.879, 11.816, 23.38], [5.135, 3.834, 23.38], [7.151, 5.83, 23.38], [9.166, 7.825, 23.38], [11.182, 9.82, 23.38], [4.559, 11.816, 23.38], [11.47, 5.83, 23.38], [4.847, 7.825, 23.38], [4.559, 11.816, 25.492], [4.847, 7.825, 25.492], [6.863, 9.82, 25.492], [8.879, 11.816, 25.492], [5.135, 3.834, 25.492], [7.151, 5.83, 25.492], [9.167, 7.825, 25.492], [11.182, 9.82, 25.492], [9.455, 3.834, 25.492], [11.47, 5.83, 25.492], [6.719, 11.816, 25.492], [7.007, 7.825, 25.492], [9.022, 9.82, 25.492], [11.038, 11.816, 25.492], [7.295, 3.834, 25.492], [9.31, 5.83, 25.492], [11.326, 7.825, 25.492], [4.703, 9.82, 25.492], [11.614, 3.834, 25.492], [4.991, 5.83, 25.492]]}, "notes_on_the_results": {"warnings": ["The ceramic's top, from which the height is taken, is at its highest Al, and 0.32 Å above the bare face's. Of the atoms in its outer 1 Å, 1 of 12 Al has risen by 0.32 Å. The rest have kept their heights within 0.1 Å."]}, "run_times": ["search of a film's placings with PET-MAD (176 atoms): 175 s on 16 vCPUs (AMD EPYC).", "r²SCAN+rVV10 relaxation of a slab, 5 runs (80 to 176 atoms): 45 to 406 s each on 16 vCPUs (AMD EPYC, Intel Xeon)."]}